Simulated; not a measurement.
{"formula": "Cs2UO2(P2O7)", "space_group": "Pmmn", "property": "refractive index and optical absorption", "method": {"name": "r²SCAN by independent particles, moved to HSE06's gap, without excitons, local fields, phonons or spin–orbit coupling", "program": "dft", "known_error": "In our tests on 54 crystals with direct gaps over 1.2 eV, it missed the refractive index measured below the gap by 3% on average, while Abbe numbers were about a quarter too high, and absorption near the edge was often only half the measured."}, "notes": ["The onsets share the error of HSE06's gap.", "The remaining notes are on the crystal's structure and ground state.", "Where empty 5f levels set the gap, that in r²SCAN can be far narrower than a hybrid functional's, and we haven't tested it against measurement.", "With spin–orbit coupling a gap in r²SCAN is usually too narrow, so it needn't be nearer the real one than the gap without."], "caution": "Some of these results are doubtful; see the notes after them.", "values": {"refractive_index_at_long_wavelengths": 1.64, "electronic_permittivity": 2.71, "refractive_index_at_589_nm": 1.66, "refractive_index_at_589_nm_by_polarisation": {"along a": 1.65, "along b": 1.64, "along c": 1.7}, "birefringence_at_long_wavelengths": 0.064, "birefringence_at_589_nm": 0.059, "abbe_number": 48, "onset_of_direct_absorption_at_1_per_μm_eV": 4.63, "onset_above_band_gap_eV": 0.27, "onset_of_direct_absorption_at_10_per_μm_eV": 4.96, "direct_absorption_at_589_nm_per_μm": 0, "efficiency_of_an_ideal_solar_cell_0.5_μm_thick_by_direct_absorption_percent": 0.0}, "structure": {"origin_choice": 2, "cell": {"a": 12.691, "b": 12.835, "c": 6.192}, "sites": [["Cs", "4e", 0.25, 0.0737, 0.4832], ["Cs", "4f", 0.5719, 0.25, 0.4926], ["U", "4c", 0, 0, 0], ["P", "4e", 0.25, 0.6328, 0.9938], ["P", "4f", 0.1313, 0.25, 0.9879], ["O", "2a", 0.25, 0.25, 0.0862], ["O", "2b", 0.25, 0.75, 0.0909], ["O", "4e", 0.25, 0.6331, 0.754], ["O", "4f", 0.1325, 0.25, 0.7483], ["O", "8g", 0.0453, 0.0118, 0.7274], ["O", "8g", 0.0811, 0.1535, 0.0942], ["O", "8g", 0.1515, 0.5849, 0.1004]], "relaxed_in": "r²SCAN", "starting_structure": "a calculated one from the Materials Project"}, "ground_state": {"method": "r²SCAN", "program": "dft", "energy_above_hull_meV_per_atom": 0, "magnetic_order": "none"}, "notes_on_the_results": {"notes": ["Every transition is moved up by 1.83 eV, which makes the least direct gap 4.36 eV, as in HSE06. That is also its band gap.", "The transition across r²SCAN's least direct gap, at Γ, is forbidden or nearly so: its Kane energy 2|p|²/m is under 0.01 eV. No transition at that point up to 3.0 eV higher has a mean Kane energy of 1 eV.", "Some polarisation reaches 1 per μm at 4.57 eV, and at 5.50 eV all of them do, a spread of 0.93 eV. By axis, it is first reached at 4.57 eV along a, 4.61 eV along b and 5.50 eV along c. In between, the strongest absorption falls back to 1.4 per μm, at 4.62 eV.", "Up to 11 eV, the mean ε₂, smoothed by 0.1 eV, has 5 peaks, of which the lowest in energy and the most prominent are 0.80 at 5.0 eV, 0.99 at 5.5 eV, 1.4 at 8.3 eV and 1.7 at 9.5 eV.", "With an empty 5f shell, the real absorption can begin far under HSE06's gap. UO₃'s begins about 1 eV under it (Wei et al., Chem. Sci. 16, 6744, 2025), and uranyl salts absorb from 2.5 eV (Skrodzki et al., Sci. Rep. 8, 11629, 2018), though our HSE06 gives UO₂F₂ a gap of 5.0 eV. If p, d or f levels of uranium form a band edge, spin–orbit coupling mixes them, which can brighten a weak or forbidden transition, though not one that parity forbids, and can shrink the spread between polarisations. r²SCAN misplaces the f levels of uranium, so the transitions from or to them are unreliable.", "Spin–orbit coupling, which is left out, narrows the least direct gap by 0.21 eV, and may move the onsets by as much.", "A uranyl group also absorbs light from about 2.5 eV (Skrodzki et al., 2018, Sci. Rep. 8, 11629), by an excitation within the group, which a band gap leaves out.", "The remaining notes are on the crystal's structure and ground state.", "The ground state's band edges weren't searched for again with spin–orbit coupling, so its gap with that may be too wide."]}, "run_times": {"this_property": ["HSE06 single point with band energies (56 atoms, 6 k-points, bands at 6 k-points): 6.8 min on 32 vCPUs (AMD EPYC).", "r²SCAN single point with independent-particle optics (56 atoms, 24 k-points, 12-point k-mesh for the optics, 438 bands, k·p interpolation between the k-points): 90 s on 16 vCPUs (AMD EPYC).", "r²SCAN single point with independent-particle optics (56 atoms, 24 k-points, 1 k-point for the optics, 144 empty bands): 58 s on 16 vCPUs (AMD EPYC).", "Together these used 4.3 vCPU-hours."]}}